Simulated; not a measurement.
{"formula": "BaMg2Ga2N4", "space_group": "Cm", "property": "Pockels effect", "method": {"name": "r²SCAN perturbation theory for χ⁽²⁾, the Raman tensors, the Born charges and the vibrations at Γ, in a clamped cell at 0 K and at low optical frequency", "program": "The DFT code, with our own scripts for combining those by Veithen, Gonze and Ghosez's formula", "known_error": "In our tests on ten bulk crystals with gaps over 1.5 eV in r²SCAN, a main entry was typically 16% from the measured one and 0.6 to 1.3 times it, but three or four times off against films of AlN and GaN, and other entries were rougher."}, "notes": ["r is in Voigt's notation, with x along a, y along b and z normal to both. Symmetry gives the entries that aren't listed, and all change sign in the inverted crystal.", "Each largest value is over all polarisations of the light and directions of the field. The field's sense, which isn't given, is the one that makes r positive, and its parts' signs follow that.", "A field E changes the refractive index n by −n³rE/2.", "The electrons' and the ions' parts are given for the six largest entries only.", "The remaining notes are on the crystal's structure and ground state.", "The gap in r²SCAN is typically 20 to 30% too narrow, by our tests."], "values": {"largest_r_pm_per_V": 3.77, "largest_n3r_pm_per_V": 51.8, "largest_n3r_over_the_permittivity_along_the_field_pm_per_V": 3.18, "of_the_largest_r": {"light_polarised": "at θ = 32° from z and φ = 180° from x", "field": "at θ = 36° from z and φ = 180° from x", "electrons_part_pm_per_V": 1.81, "ions_part_pm_per_V": 1.96, "clamped_permittivity_along_the_field": 16.3, "vibrations_that_give_most": [{"frequency_cm-1": 292, "part_pm_per_V": 0.68, "kinetic_energy": "52% on Mg, 35% on N and 12% on Ga"}, {"frequency_cm-1": 120, "part_pm_per_V": 0.66, "kinetic_energy": "56% on Ba and 31% on Ga"}, {"frequency_cm-1": 210, "part_pm_per_V": 0.41, "kinetic_energy": "62% on Ga and 30% on Mg"}]}, "r_pm_per_V": {"r31": -2.15, "r62": 1.95, "r33": 1.85, "r53": -1.82, "r11": -1.65, "r21": 1.21, "r23": -0.63, "r42": -0.31, "r51": 0.25, "r13": 0.23}, "electrons_parts_pm_per_V": {"r31": -0.94, "r62": 0.98, "r33": 0.74, "r53": -0.91, "r11": -0.7, "r21": 1.0}, "ions_parts_pm_per_V": {"r31": -1.2, "r62": 0.97, "r33": 1.11, "r53": -0.92, "r11": -0.95, "r21": 0.2}, "refractive_indices_for_light_polarised": {"at θ = 2° from z and φ = 180° from x": 2.383, "along b": 2.406, "at θ = 88° from z and φ = 0° from x": 2.432}}, "structure": {"cell": {"a": 11.835, "b": 3.412, "c": 8.397, "beta": 134.81}, "sites": [["Ba", "2a", 0, 0, 0], ["Mg", "2a", 0.1766, 0, 0.5504], ["Mg", "2a", 0.636, 0, 0.8142], ["Ga", "2a", 0.3692, 0, 0.1799], ["Ga", "2a", 0.813, 0, 0.4547], ["N", "2a", 0.2498, 0, 0.8574], ["N", "2a", 0.3962, 0, 0.6272], ["N", "2a", 0.5958, 0, 0.3595], ["N", "2a", 0.7859, 0, 0.1969]], "relaxed_in": "r²SCAN", "starting_structure": "a calculated one, made by putting other elements into a structure from the Materials Project or the Crystallography Open Database and relaxing it with the learned potential PET-OMat"}, "ground_state": {"method": "r²SCAN", "program": "dft", "energy_above_hull_meV_per_atom": 0, "magnetic_order": "none"}, "notes_on_the_results": {"notes": ["The electrons' response keeps r²SCAN's own gap, which is about 2.5 eV on its k-mesh, though a mesh can miss the band edges. The cell is clamped, as above its acoustic resonances, so the part that a piezoelectric strain adds is left out.", "The product n³r is largest for about the same light and field as r.", "The ratio of n³r to the clamped permittivity along the field is largest for about the same light and field as r."]}, "run_times": {"this_property": ["r²SCAN DFPT Raman tensors and χ⁽²⁾ with their ground state (9 atoms, 147 k-points, 324-point k-mesh for the density and further k-points of its own for the field's response): 2.0 min on 16 vCPUs (AMD EPYC).", "r²SCAN DFPT Γ-point phonons, permittivity and Born charges with their ground state (9 atoms, 144 k-points, further k-points of its own for the field's response): 33 s on 16 vCPUs (AMD EPYC).", "Together these used 40 vCPU-minutes."]}}